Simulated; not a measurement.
{"material": "amorphous Ta₅₂Ti₂₈Nb₂₀ oxide", "family": "optical oxide films and glasses", "design": {"base": "Ta", "second": "Nb", "second_percent": 20, "third": "Ti", "third_percent": 28, "fourth": null, "fourth_percent": 0}, "nominal_atomic_percent": {"Nb": 5.95, "O": 70.24, "Ta": 15.48, "Ti": 8.33}, "method": "The learned potential PET-MAD-S 1.6 cooled 6 melts of about 102 atoms (starting temperature 4000 to 4400 K) at 87 to 97 K/ps, with its pressure corrected to DFT's, to 45% of their starting temperature, and then to 300 K in a few ps. r²SCAN+rVV10 then relaxed each glass's atoms and volume at 0 K. Springs kept the hot anions from pairing. So fast a quench leaves more disorder than a real glass has, and the composition may really crystallise or unmix. VASP then calculated the cells in r²SCAN+rVV10 at one k-point, without spin. A cell counts as relaxed if no force is over 0.15 eV/Å. A learned potential proposes how the ions follow a strain or a field, and directions in which it slides are pinned. That can leave one cell's modulus a fifth too high. The moduli are Voigt's averages, an upper bound. Neighbours are counted within 1.32 times the cation's usual distance to its three nearest anions, and their means are over the cations. The mean bond length averages each kind of bond's median. The formation energy is from the elements' crystals and molecules, whose runs had their own cutoff and k-meshes, with no correction. The electrons' responses are plain r²SCAN's. The spectrum is of independent electrons on a finer mesh, with the empty bands raised by HSE06's shift. Tauc's line is fitted where α is 30,000 to 200,000 per cm, and no gap is given where it ends well below the cells' lowest transitions. The index is at 633 nm, from ε∞ in a finite field, with that spectrum's dispersion.", "check_against_measurements": {"summary": "Against measurements on dense films and bulk glasses of oxides and oxynitrides, this method's mean error, and its root-mean-square error in a change, were: density 1% low and 5% (45 cases); Young's modulus 18% low and 21% (29 cases); index 1% high and 3% (34 cases); dielectric constant κ 3% low and 37% (76 cases); Tauc gap 13% low and 23% (31 cases, and 1 with no value). Over amorphous materials of all sorts, they were 1% high and 2% for 50 bond lengths, and 1% high and 13% for 53 coordination numbers. No formation energy or thermal conductivity was compared.", "properties": {"density": {"bar": "met", "least_change_taken_as_resolved": "12%"}, "Young's modulus": {"bar": "missed, with an error in a change of 21% (23% among films), against a bar of 11% and 64% for predicting no change", "least_change_taken_as_resolved": "26%"}, "refractive index": {"bar": "missed, with an error in a change of 4.1% among films, against a bar of 3.5% and 19% for predicting no change", "least_change_taken_as_resolved": "7%"}, "dielectric constant κ": {"bar": "missed, with an error in a change of 37% (45% among films), against a bar of 15% and 90% for predicting no change", "least_change_taken_as_resolved": "57%"}, "Tauc gap": {"bar": "missed, with an error in a change of 23%, against a bar of 9% and 39% for predicting no change", "least_change_taken_as_resolved": "26%"}, "mean bond length": {"bar": "missed, with an error in a change of 2.7% among films, against a bar of 2% and 22% for predicting no change", "least_change_taken_as_resolved": "4%"}, "mean coordination number": {"bar": "missed, with an error in a change of 13% (15% among films), against a bar of 10% and 69% for predicting no change", "least_change_taken_as_resolved": "17%"}}}, "density_g_per_cm3": {"mean": 5.951, "standard_error": 0.056, "cells": 6}, "youngs_modulus_gpa": {"mean": 88.584, "standard_error": 4.314, "cells": 6}, "refractive_index": {"mean": 2.172, "standard_error": 0.013, "cells": 4}, "static_dielectric_constant": {"mean": 21.877, "standard_error": 0.689, "cells": 4}, "tauc_gap_ev": {"mean": 4.322, "standard_error": 0.038, "cells": 4}, "mean_coordination": {"mean": 5.546, "standard_error": 0.067, "cells": 6}, "mean_bond_length_angstrom": {"mean": 1.948, "standard_error": 0.006, "cells": 6}, "formation_energy_ev_per_atom": {"mean": -3.046, "standard_error": 0.004, "cells": 6}, "reuss_lower_bound_on_youngs_modulus_gpa": 80.213, "neighbours": {"Nb": {"O": {"number": 5.73, "median_distance_angstrom": 1.983}}, "O": {"Nb": {"number": 0.491, "median_distance_angstrom": 1.983}, "Ta": {"number": 1.252, "median_distance_angstrom": 1.96}, "Ti": {"number": 0.606, "median_distance_angstrom": 1.895}}, "Ta": {"O": {"number": 5.695, "median_distance_angstrom": 1.96}}, "Ti": {"O": {"number": 5.137, "median_distance_angstrom": 1.895}}}, "spectrum": {"note": "Near and below the gap it includes the defect states that so fast a quench leaves.", "photon_energy_ev": [3.3, 3.8, 4.3, 4.8, 5.3, 5.8, 6.3, 6.8, 7.3], "epsilon_2": [0.0, 0.0, 0.04, 0.84, 3.17, 4.953, 5.698, 5.745, 5.441]}, "notes_on_the_results": {"remarks": ["HSE06's highest filled and lowest empty levels at Γ, which may be a defect's, lie 4.27, 4.12, 4.37, 4.45 eV apart in the cells. It puts the six levels on each side of the gap 1.13 eV further apart, on average, than r²SCAN does.", "Tauc's line is fitted to the cells' mean r²SCAN spectrum of independent electrons, raised by that much, where α is 30,000 to 200,000 cm⁻¹. α first reaches 10,000 cm⁻¹ at 4.45 eV and 100,000 cm⁻¹ at 4.90 eV.", "The cells' own indices are 2.191, 2.178, 2.184, 2.133, and those cells' mean density is 5.927 g/cm³."]}, "run_times": ["melt and quench on the learned potential PET-MAD-S 1.6 (with VASP's single points, to correct its pressure), 6 runs (101 to 104 atoms): 5,406 to 9,394 s each on 4 vCPUs (AMD EPYC, Intel Xeon).", "r²SCAN+rVV10 relaxation in VASP, 6 runs (101 to 104 atoms): 590 to 2,038 s each on 16 vCPUs (AMD EPYC).", "r²SCAN response to a field in VASP, 4 runs (101 to 104 atoms): 1,660 to 4,119 s each on 16 vCPUs (AMD EPYC, Intel Xeon).", "r²SCAN+rVV10 force constants in VASP, 4 runs (101 to 104 atoms): 730 to 1,019 s each on 16 vCPUs (AMD EPYC, Intel Xeon).", "r²SCAN+rVV10 elastic constants in VASP, 6 runs (101 to 104 atoms): 1,093 to 1,898 s each on 16 vCPUs (AMD EPYC, Intel Xeon).", "HSE06 levels in VASP, 4 runs (101 to 104 atoms): 360 to 467 s each on 16 vCPUs (AMD EPYC, Intel Xeon).", "r²SCAN optical spectrum in VASP, 4 runs (101 to 104 atoms): 734 to 1,361 s each on 16 vCPUs (AMD EPYC, Intel Xeon).", "r²SCAN response to a field in VASP (again, by damped steps, as the Born charges had missed their sum rule) (101 atoms): 5,111 s on 16 vCPUs (AMD EPYC)."]}